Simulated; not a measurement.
{"formula": "CaYbC2Br", "space_group": "P-1", "property": "optical response and colour of a metal", "method": {"name": "r²SCAN", "program": "dft", "known_error": "In our tests on 21 metals, its reflectance near 633 nm missed the measured one by 4 percentage points in the median, but by 19 to 28 in copper, TiN and AuAl₂, and in an earlier test by 38 in VN."}, "notes": ["The spectrum is that of independent particles, without local fields or spin–orbit coupling. The free electrons' damping isn't calculated, but taken as 0.1 eV. The transitions between bands are smeared by 0.1 eV, and their lifetimes, which would smooth peaks and dips, are left out.", "A reflectance is a flat surface's at normal incidence, and the colour is that of its mirror reflection in daylight. They and ε are means over polarisations. The film is free-standing and has that mean ε, and the sunlight is AM1.5G. The sphere is far smaller than the wavelength, and a value for a range is a mean over photon energy.", "Correlation, which makes the electrons of a narrow f band heavier, is left out, so the real plasma energies are probably lower. r²SCAN misplaces the f levels of Yb, so the transitions from or to them are unreliable.", "The lowest plasmon is taken as the first energy at which ε₁ rises through zero with an ε₂ under 2, or under 5 if that zero is sharp. The strongest peak of energy loss can lie far higher.", "The remaining notes are on the crystal's structure and ground state.", "r²SCAN binds trivalent Yb too weakly, by about 0.6 eV for each Yb atom beyond its usual error, and divalent YbCl₂ by 0.4, in our tests against measurement. It also puts Yb's filled 4f levels too high, which narrows the gap of a compound of divalent Yb or closes it."], "structure": {"cell": {"a": 4.094, "b": 6.807, "c": 7.451, "alpha": 77.08, "beta": 75.03, "gamma": 89.06}, "sites": [["Ca", "2i", 0.1652, 0.3601, 0.2895], ["Yb", "2i", 0.4893, 0.145, 0.6802], ["C", "2i", 0.0982, 0.0327, 0.545], ["C", "2i", 0.3662, 0.5228, 0.5583], ["Br", "2i", 0.2492, 0.7603, 0.9989]], "relaxed_in": "r²SCAN", "starting_structure": "a calculated one from the Open Quantum Materials Database"}, "values": {"unscreened_plasma_energy_of_free_electrons_eV": 2.4, "least_unscreened_plasma_energy_over_polarisations_eV": 0.89, "polarisation_of_plasmon_and_onset": "in the direction in which the crystal conducts best", "lowest_plasmon_eV": 2.31, "interband_onset_eV": null, "width_of_clear_window_above_plasmon_eV": 0.0, "reflectance_percent": {"450 nm": 13, "550 nm": 19, "633 nm": 29, "650 nm": 30}, "permittivity_at_633_nm": {"ε1": 1.0, "ε2": 1.9}, "interband_ε2": {"0.5 eV": 7.5, "0.75 eV": 15, "1 eV": 8.0, "1.25 eV": 5.7, "1.5 eV": 3.9, "2 eV": 1.7, "3 eV": 2.2, "5 eV": 2.6}, "colour_CIELAB": {"L*": 52, "a*": 9, "b*": 15, "C*": 18}, "sunlight_absorbed_by_an_opaque_piece_percent": 66, "daylight_through_a_10_nm_film_percent": 81, "width_of_hyperbolic_range_eV": 0.55, "absorption_of_a_small_sphere_in_water_um2_per_um3": {"400 to 700 nm": 19, "700 to 1350 nm": 17}, "mean_interband_ε2_from_800_to_2500_nm": 8.9}, "ground_state": {"method": "r²SCAN", "program": "dft", "energy_above_hull_meV_per_atom": 46, "magnetic_order": "none"}, "notes_on_the_results": {"notes": ["The free electrons' plasma energy is 2.40 eV (3.0 at 14° from a, 2.7 at 15° from b and 0.9 perpendicular to the ab plane). The plasmon is given for light polarised in the direction in which the crystal conducts best. With the transitions between bands, the lowest plasmon lies at 2.31 eV, where that polarisation's ε₁ rises through zero and ε₂, with the free electrons' part, is 1.5.", "Up to 8 eV, the mean ε₂ of the transitions between bands has local peaks of 16 at 0.7 eV and 2.5 at 3.2 eV. For light polarised in the direction in which the crystal conducts best, the ε₂ of the transitions between bands is already over 1 at 0.3 eV, the lowest energy that is looked at, so no onset is given. It is over 1 at the plasmon, so no clear window, in which it would stay under 1, opens there.", "At 633 nm, by axis, ε is −2.8 + 2.2i at 3° from a, 0.76 + 1.8i along b and 5.2 + 1.6i nearly perpendicular to the ab plane. Depending on the polarisation, the reflectance runs from 12 to 58%, a contrast of 46 points.", "Between 0.5 and 5 eV, a small sphere of it in water absorbs with its most prominent peak at 1.94 eV, where its cross-section for each volume is 36 μm² per μm³ and ε is −3.0 + 2.3i for the polarisation that absorbs most. The sphere's plasmon needs ε₁ near −3.5 and a small ε₂.", "From 1.53 eV to 2.08 eV the crystal is hyperbolic: ε₁ is negative for one polarisation and positive for another, and in both larger in size than ε₂. The loss matters least at 1.92 eV, where ε is −3.2 + 2.4i at 4° from a and 5.1 + 1.7i nearly perpendicular to the ab plane. Its lower end is set by the negative ε₁, and just beyond it ε is −6.4 + 6.4i at 7° from a. Its upper end is set by the negative ε₁, and just beyond it ε is −1.7 + 1.7i along a. The next widest such range is from 0.97 to 1.25 eV.", "The remaining notes are on the crystal's structure and ground state.", "Spin–orbit coupling takes the ground state's density of states at the Fermi level from 0.47 to 0.56 per eV per atom."]}, "run_times": {"this_property": ["r²SCAN single point with independent-particle optics (10 atoms, 320 k-points, 127 bands, k·p interpolation between the k-points): 99 s on 16 vCPUs (Intel Xeon)."]}}